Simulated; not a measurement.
{"formula": "Ca6Co(CN2)2N3", "space_group": "P2_12_12", "property": "phonon spectrum", "method": {"name": "harmonic phonons by finite displacements in r²SCAN", "program": "The DFT code for the forces and phonopy 4.13 for the interpolation, with our own scripts for the force constants and sums", "known_error": "In our tests of r²SCAN on magnetic insulators, mostly with a U, the highest optical frequency at Γ, without any longitudinal shift, was typically 1% from the measured one and at worst 35% (17 crystals), and the entropy, which lacks the spins' part, up to 22% too low (4)."}, "notes": ["The force constants are from frozen waves at 8 distinct wavevectors, on a superlattice that is at least 7 Å across.", "The LO–TO splitting is from Born charges and ε∞ found by perturbation theory with PBEsol+U, on the crystal as relaxed in PBEsol+U, with a U of 3.32 eV on Co, so the longitudinal modes and the highest frequency are less sure than the rest.", "The optical frequencies at Γ are without the shift of the longitudinal modes.", "On a superlattice under 10 Å across the displacements may be off by 5% or more, since it has few of the long waves on which they rest.", "The sums over the modes are given whether or not the crystal survives to each temperature, and leave out anharmonicity, thermal expansion and the spins' part.", "An instability between the calculated wavevectors could be missed, as could a weak one to a uniform strain.", "The Debye temperature is that of a Debye spectrum with the same mean frequency, and can lie far from the usual one, which rests on the sound waves.", "The dispersion's lines are in the reciprocal axes of the conventional cell, and run from Γ up to the wave that doubles the primitive cell. A point with * is interpolated, which is least sure for the lowest branches, and can make a real mode imaginary. At ζ = 0 the longitudinal modes have their shift for that direction. On a superlattice under 10 Å across, a low mode with * can be off by half or more, as one was in our test of HfVGe. Only the lowest and the highest modes are listed, and … stands for the rest.", "Wavevectors q are in the reciprocal axes of the conventional cell.", "The remaining notes are on the crystal's structure and ground state.", "r²SCAN can choose the wrong magnetic order, or give one to a crystal that really has none."], "caution": "The crystal's structure or ground state is in some doubt; see the notes after the results.", "structure": {"cell": {"a": 9.373, "b": 13.94, "c": 3.589}, "sites": [["Ca", "4c", 0.0643, 0.3898, 0.4115], ["Ca", "4c", 0.1018, 0.8379, 0.0421], ["Ca", "4c", 0.2389, 0.5513, 0.9114], ["Co", "2a", 0, 0, 0.5593], ["C", "4c", 0.2112, 0.2175, 0.7186], ["N", "2b", 0, 0.5, 0.9116], ["N", "4c", 0.1136, 0.2571, 0.8879], ["N", "4c", 0.1725, 0.9408, 0.562], ["N", "4c", 0.1817, 0.6822, 0.4247]], "relaxed_in": "r²SCAN", "starting_structure": "a guess, made by putting other elements into another crystal's structure, and relaxing or resizing it with learned potentials"}, "values": {"has_imaginary_modes": false, "highest_frequency_cm-1": 2094, "optical_frequencies_at_gamma_cm-1": [36, 68, 93, 96, 96, 101, 114, 116, 117, 125, 127, 135, 144, 144, 145, 147, 152, 162, 164, 168, 170, 171, 172, 174, 178, 180, 184, 189, 191, 194, 204, 209, 210, 210, 210, 222, 224, 231, 235, 237, 238, 241, 244, 251, 256, 259, 261, 263, 267, 272, 280, 280, 285, 287, 288, 309, 310, 312, 312, 313, 315, 318, 356, 363, 380, 408, 409, 421, 432, 443, 447, 472, 498, 647, 652, 654, 654, 655, 656, 656, 658, 684, 684, 685, 686, 1297, 1297, 1298, 1298, 2035, 2035, 2073, 2088], "highest_longitudinal_frequency_at_gamma_cm-1": 2094, "frequencies_at_zone_boundary_cm-1": {"q = (0, 1/2, 0)": [21, 21, 43, 43, 70, 70, 94, 94, 107, 107, 114, 114, 129, 129, 135, 135, 138, 138, 158, 158, 162, 162, 168, 168, 172, 172, 178, 178, 183, 183, 196, 196, 200, 200, 208, 208, 216, 216, 225, 225, 227, 227, 242, 242, 245, 245, 254, 254, 261, 261, 271, 271, 277, 277, 280, 280, 297, 297, 311, 311, 312, 312, 316, 316, 351, 351, 372, 372, 412, 412, 435, 435, 446, 446, 499, 499, 649, 649, 655, 655, 656, 656, 664, 664, 684, 684, 686, 686, 1297, 1297, 1298, 1298, 2035, 2035, 2085, 2085], "q = (1/2, 1/2, 0)": [58, 58, 61, 61, 70, 70, 79, 79, 114, 114, 114, 114, 132, 132, 138, 138, 150, 150, 150, 150, 159, 159, 165, 165, 171, 171, 176, 176, 180, 180, 196, 196, 199, 199, 202, 202, 212, 212, 232, 232, 234, 234, 240, 240, 243, 243, 256, 256, 264, 264, 269, 269, 278, 278, 279, 279, 296, 296, 306, 306, 311, 311, 313, 313, 335, 335, 348, 348, 422, 422, 447, 447, 448, 448, 520, 520, 654, 654, 655, 655, 657, 657, 666, 666, 686, 686, 686, 686, 1297, 1297, 1298, 1298, 2058, 2058, 2072, 2072], "q = (1/2, 0, 0)": [60, 60, 65, 65, 69, 69, 83, 83, 108, 108, 113, 113, 126, 126, 130, 130, 146, 146, 160, 160, 164, 164, 167, 167, 173, 173, 176, 176, 180, 180, 196, 196, 199, 199, 203, 203, 214, 214, 223, 223, 233, 233, 239, 239, 250, 250, 253, 253, 263, 263, 264, 264, 277, 277, 290, 290, 294, 294, 301, 301, 312, 312, 315, 315, 333, 333, 351, 351, 423, 423, 436, 436, 458, 458, 517, 517, 650, 650, 655, 655, 656, 656, 674, 674, 683, 683, 687, 687, 1297, 1297, 1298, 1298, 2058, 2058, 2075, 2075], "q = (1/2, 0, 1/2)": [113, 113, 126, 126, 136, 136, 142, 142, 148, 148, 157, 157, 157, 157, 161, 161, 168, 168, 177, 177, 180, 180, 194, 194, 196, 196, 201, 201, 206, 206, 213, 213, 218, 218, 220, 220, 231, 231, 240, 240, 250, 250, 250, 250, 259, 259, 264, 264, 267, 267, 272, 272, 277, 277, 280, 280, 286, 286, 298, 298, 306, 306, 322, 322, 341, 341, 352, 352, 411, 411, 444, 444, 452, 452, 469, 469, 601, 601, 627, 627, 660, 660, 660, 660, 680, 680, 681, 681, 1296, 1296, 1296, 1296, 2046, 2046, 2047, 2047], "q = (1/2, 1/2, 1/2)": [113, 113, 127, 127, 138, 138, 144, 144, 144, 144, 155, 155, 157, 157, 161, 161, 169, 169, 176, 176, 183, 183, 193, 193, 200, 200, 202, 202, 205, 205, 206, 206, 219, 219, 226, 226, 229, 229, 238, 238, 249, 249, 252, 252, 260, 260, 261, 261, 265, 265, 270, 270, 278, 278, 282, 282, 285, 285, 302, 302, 304, 304, 322, 322, 340, 340, 352, 352, 411, 411, 443, 443, 453, 453, 469, 469, 601, 601, 627, 627, 660, 660, 660, 660, 680, 680, 681, 681, 1296, 1296, 1296, 1296, 2046, 2046, 2046, 2046], "q = (0, 1/2, 1/2)": [113, 113, 125, 125, 134, 134, 147, 147, 149, 149, 157, 157, 161, 161, 168, 168, 171, 171, 173, 173, 187, 187, 192, 192, 194, 194, 199, 199, 202, 202, 206, 206, 213, 213, 227, 227, 237, 237, 237, 237, 246, 246, 249, 249, 261, 261, 263, 263, 267, 267, 273, 273, 277, 277, 284, 284, 287, 287, 292, 292, 306, 306, 324, 324, 330, 330, 355, 355, 409, 409, 452, 452, 457, 457, 465, 465, 604, 604, 623, 623, 660, 660, 660, 660, 680, 680, 681, 681, 1296, 1296, 1296, 1296, 2040, 2040, 2052, 2052], "q = (0, 0, 1/2)": [114, 115, 121, 122, 133, 136, 144, 149, 149, 155, 158, 158, 160, 162, 165, 168, 169, 170, 170, 179, 184, 188, 192, 193, 194, 197, 197, 197, 200, 201, 204, 208, 215, 218, 225, 225, 228, 236, 240, 242, 243, 249, 252, 255, 256, 257, 262, 266, 268, 269, 273, 274, 276, 277, 282, 285, 287, 289, 291, 292, 298, 310, 322, 327, 330, 330, 355, 355, 407, 411, 450, 452, 457, 460, 464, 465, 604, 604, 623, 623, 660, 660, 660, 660, 680, 680, 681, 681, 1296, 1296, 1296, 1296, 2040, 2041, 2052, 2052]}, "dispersion_cm-1": {"(ζ, 0, 0)": {"ζ = 0": [0, 0, 0, 36, 68, 93, 96, 97, 101, 115, 116, 117, 125, 127, 135, 144, 145, "…", 1298, 2035, 2061, 2073, 2088], "ζ = 1/4*": [31, 34, 43, 62, 75, 85, 86, 96, 99, 99, 112, 117, 120, 134, 138, "…", 1298, 2043, 2065, 2069, 2084], "ζ = 1/2": [60, 60, 65, 65, 69, 69, 83, 83, 108, 108, 113, 113, 126, 126, 130, 130, 146, 146, 160, 160, 164, 164, 167, 167, 173, 173, 176, 176, 180, 180, "…", 687, 687, 1297, 1297, 1298, 1298, 2058, 2058, 2075, 2075]}, "(0, ζ, 0)": {"ζ = 0": [0, 0, 0, 36, 68, 93, 96, 96, 101, 114, 116, 117, 125, 127, 135, 144, 144, 145, "…", 1298, 2035, 2035, 2081, 2088], "ζ = 1/4*": [12, 22, 22, 44, 61, 89, 91, 100, 109, 110, 113, 115, 125, 130, 132, "…", 1298, 2035, 2035, 2082, 2087], "ζ = 1/2": [21, 21, 43, 43, 71, 71, 94, 94, 107, 107, 114, 114, 129, 129, 135, 135, 138, 138, 158, 158, 162, 162, 168, 168, 172, 172, 178, 178, 183, 183, "…", 686, 686, 1297, 1297, 1298, 1298, 2035, 2035, 2085, 2085]}, "(0, 0, ζ)": {"ζ = 0": [0, 0, 0, 36, 68, 93, 96, 101, 101, 114, 116, 117, 125, 127, 135, 144, 144, "…", 1298, 2035, 2035, 2073, 2094], "ζ = 1/4*": [61, 86, 102, 105, 115, 117, 119, 122, 127, 132, 138, 149, 150, 154, 155, "…", 1298, 1298, 2037, 2037, 2064, 2070], "ζ = 1/2": [114, 115, 121, 122, 133, 136, 144, 149, 149, 155, 158, 159, 160, 162, 165, "…", 1296, 2040, 2041, 2052, 2052]}}, "density_of_states": {"bin_width_cm-1": 200, "percent_of_modes": [31, 39, 8, 12, 0, 0, 4, 0, 0, 0, 4]}, "mean_frequency_cm-1": 411, "mean_frequency_by_element_cm-1": {"Ca": 210, "Co": 209, "C": 862, "N": 484}, "debye_temperature_of_the_mean_frequency_K": 789, "widest_gap_cm-1": 736, "branch_groups": [{"branches": 76, "range_cm-1": [0, 523], "kinetic_energy_percent": {"Ca": 47, "N": 41}}, {"branches": 12, "range_cm-1": [601, 687], "kinetic_energy_percent": {"C": 48, "N": 47}}, {"branches": 4, "range_cm-1": [1295, 1299], "kinetic_energy_percent": {"N": 100}}, {"branches": 4, "range_cm-1": [2035, 2094], "kinetic_energy_percent": {"C": 70, "N": 30}}], "zero_point_energy_meV_per_atom": 76.5, "vibrational_free_energy_meV_per_atom": {"50 K": 76, "100 K": 75, "200 K": 65, "298 K": 48, "600 K": -41, "1000 K": -213}, "vibrational_entropy_J_per_K_mol_atoms": {"50 K": 1.0, "100 K": 4.8, "200 K": 13.5, "298 K": 20.5, "600 K": 35.1, "1000 K": 46.9}, "isochoric_heat_capacity_J_per_K_mol_atoms": {"50 K": 2.7, "100 K": 8.9, "200 K": 15.9, "298 K": 19.0, "600 K": 22.4, "1000 K": 23.7}, "isochoric_specific_heat_at_298_K_J_per_g_K": 0.721, "mean_on_site_force_constant_N_per_m": {"Ca": 119, "Co": 222, "C": 859, "N": 337}, "rms_displacement_along_one_axis_at_298_K_Å": {"Ca": 0.089, "Co": 0.082, "C": 0.093, "N": 0.102}, "rms_displacement_along_one_axis_at_0_K_Å": {"Ca": 0.049, "Co": 0.043, "C": 0.058, "N": 0.064}, "rms_displacement_by_axis_at_298_K_Å": {"Ca": {"a": 0.088, "b": 0.09, "c": 0.09}, "Co": {"a": 0.075, "b": 0.084, "c": 0.087}, "C": {"a": 0.087, "b": 0.087, "c": 0.103}, "N": {"a": 0.092, "b": 0.105, "c": 0.107}}}, "ground_state": {"method": "r²SCAN", "program": "dft", "energy_above_hull_meV_per_atom": 0, "magnetic_order": "antiferromagnetic"}, "notes_on_the_results": {"notes": ["The zone's boundary is listed only where a wave doubles the cell. The softest mode there has 58% of its kinetic energy on Ca, 22% on N and 15% on Co, and moves the atoms mostly along c.", "The forces are those of its calculated antiferromagnetic order at 0 K.", "The remaining notes are on the crystal's structure and ground state.", "Without a U, the gap in r²SCAN of a compound with moments on an open d shell can be several times too narrow."]}, "run_times": {"this_property": ["r²SCAN single point, 220 runs (spin-polarised): from 49 s (64 atoms, 32 k-points) to 12 min (128 atoms, 16 k-points) on 16 vCPUs, summing to 11 h.", "PBEsol+U single point, 3 runs (64 atoms, spin-polarised): from 20 s (12 k-points) to 85 s (48 k-points) on 16 vCPUs (AMD EPYC), summing to 2.1 min.", "PBEsol+U search for the lowest filling of the orbitals (64 atoms, 4 k-points, spin-polarised, light settings): 1.7 min on 16 vCPUs (AMD EPYC).", "PBEsol+U relaxation (64 atoms, 12 k-points, spin-polarised, 8 steps): 70 s on 16 vCPUs (AMD EPYC).", "PBEsol+U single point with band energies, 2 runs (64 atoms, 48 k-points, spin-polarised): 56 s (bands at 5 k-points) and 2.5 min (bands at 50 k-points) on 16 vCPUs (AMD EPYC).", "PBEsol+U DFPT permittivity and Born charges with their ground state (64 atoms, 16 k-points, 256-point k-mesh for the field's response in a reduced basis, spin-polarised): 16 min on 32 vCPUs (AMD EPYC).", "phonopy, phonon spectrum and thermal properties from given force constants (32 atoms): 15 s on 4 vCPUs (Intel Xeon).", "phonopy, phonon density of states from given force constants (32 atoms): 3 s on 4 vCPUs (Intel Xeon).", "phonopy, phonon dispersion from given force constants (32 atoms): 3 s on 4 vCPUs (Intel Xeon).", "Together these used 183 vCPU-hours."]}}